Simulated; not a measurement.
{"formula": "CaRuO4", "space_group": "Pbcn", "property": "altermagnetism and spin splitting", "method": {"name": "r²SCAN", "program": "dft", "known_error": "Its classing of a given order agreed with a second analysis for all 137 antiferromagnets in our tests, so it is as sure as the calculated order and structure."}, "notes": ["The remaining notes are on the crystal's structure and ground state.", "r²SCAN can choose the wrong magnetic order, or give one to a crystal that really has none."], "caution": "The crystal's structure or ground state is in some doubt; see the notes after the results.", "values": {"is_altermagnet": false, "largest_spin_moment_within_a_sphere_μB": 0.84, "best_other_order_less_best_altermagnet_meV_per_magnetic_atom": -3.3}, "structure": {"cell": {"a": 5.239, "b": 12.071, "c": 4.989}, "sites": [["Ca", "4c", 0, 0.1454, 0.25], ["Ru", "4c", 0, 0.4151, 0.25], ["O", "8d", 0.2172, 0.4659, 0.514], ["O", "8d", 0.1938, 0.3124, 0.0898]], "relaxed_in": "r²SCAN", "starting_structure": "a calculated one from the Open Quantum Materials Database"}, "ground_state": {"method": "r²SCAN", "program": "dft", "energy_above_hull_meV_per_atom": 3, "magnetic_order": "antiferromagnetic"}, "notes_on_the_results": {"notes": ["In the calculated order, spins are opposed in all of the Ru–Ru pairs at 3.23 Å. The real crystal's pattern can be another.", "It isn't an altermagnet, since an inversion takes one spin's atoms to the other's, which makes the two spins' bands the same at every k-point. Of the orders that were searched, the best altermagnet lies 3.3 meV per Ru higher.", "The remaining notes are on the crystal's structure and ground state.", "Without a U, the gap in r²SCAN of a compound with moments on an open d shell can be several times too narrow.", "The ground state leaves out spin–orbit coupling, which is strong on Ru, and can change or remove the moments, and with them the order and any gap."]}}